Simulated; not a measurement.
{"formula": "Ba2RhZn", "space_group": "P2_1/m", "property": "Bader charges", "method": {"name": "r²SCAN, with Bader's analysis of the density", "program": "our DFT code", "known_error": "In our tests on over 100 crystals, our DFT code's and VASP's mean charges of an element differed by 0.01 e in the median, and by about 0.3 e at most, in perchlorates, where our DFT code's match a calculation with all the electrons."}, "notes": ["Sites are numbered by element in the order of the structure's list, and are given only where an element's atoms differ by 0.05 e or more.", "A Bader charge is not an oxidation state: in a salt it's usually smaller, and in an alloy it also counts how the atoms share the space.", "Our own script averages the atoms' charges, and gives any maximum of the density on a bond between two like atoms of a non-metal or metalloid to those atoms.", "Electrons between the atoms, as in an electride, count as an atom's unless the density has a maximum there."], "caution": "The crystal's structure or ground state is in some doubt; see the notes after the results.", "values": {"mean_charges_e": {"Ba": 1.04, "Rh": -1.53, "Zn": -0.55}, "charges_of_unlike_sites_e": {"Ba1": 1.01, "Ba2": 1.07}, "mean_basin_volumes_Å3": {"Ba": 33.8, "Rh": 35.5, "Zn": 29.2}}, "structure": {"cell": {"a": 6.889, "b": 4.437, "c": 9.143, "beta": 108.7}, "sites": [["Ba", "2e", 0.2412, 0.25, 0.4565], ["Ba", "2e", 0.2338, 0.25, 0.9134], ["Rh", "2e", 0.5439, 0.25, 0.2627], ["Zn", "2e", 0.6389, 0.25, 0.7849]], "relaxed_in": "r²SCAN", "starting_structure": "a guess, made by putting other elements into a known structure and scaling its cell"}, "ground_state": {"method": "r²SCAN", "program": "our DFT code", "energy_above_hull_meV_per_atom": 55, "magnetic_order": "none"}, "notes_on_the_results": {"notes": ["The remaining notes are on the crystal's structure and ground state.", "The crystal's relaxation moved far from the starting structure.", "The crystal lies 55 meV per atom above another structure of this formula, one from OQMD in space group P6_3/mmc."]}, "run_times": {"this_property": ["Our DFT code, r²SCAN single point with Bader charges (8 atoms, 336 k-points): 21 s on 16 vCPUs (Intel Xeon)."]}}